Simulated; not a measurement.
{"formula": "Cs2KGdCl6", "space_group": "Fm-3m", "property": "relaxed structure and formation energy", "method": {"name": "r²SCAN+rVV10", "program": "dft"}, "notes": ["A learned potential took the relaxation's first steps, and DFT finished it. No distortion of lower symmetry was looked for, except any that an order of spins or orbitals brings, so the crystal may be unstable against one.", "The hull is built from a list of measured and predicted phases of these elements, in the same method. Most of those were relaxed by a learned potential and then loosely by DFT, which in a few left the potential's cell as it was.", "The formation energy is relative to bcc Cs, bcc K, ferromagnetic hcp Gd and Cl₂ molecules.", "The gap of a halide in r²SCAN+rVV10 is typically 25 to 35% too narrow, by our tests.", "r²SCAN+rVV10 can choose the wrong magnetic order, or give one to a crystal that really has none."], "caution": "Some of these results are doubtful; see the notes after them.", "values": {"formation_energy_eV_per_atom": -2.515, "energy_above_hull_meV_per_atom": 17, "cohesive_energy_eV_per_atom": 3.98, "band_gap_eV": 4.61, "gap_is_direct": true, "least_direct_gap_eV": 4.61, "density_g_per_cm3": 3.25, "volume_Å3_per_atom": 34.5, "magnetic_order": "ferromagnetic", "kind_of_order_is_decided_in_this_method": false, "net_moment_μB_per_formula_unit": 7.0, "dimensions_of_bonding": 3, "is_polar": false, "nearest_neighbours_Å": {"Gd–Cl": 2.64, "K–Cl": 2.92, "Cs–Cl": 3.94}, "neighbours": {"Cs": "12 Cl at 3.94 Å [CsCl₁₂ cuboctahedron]", "K": "6 Cl at 2.92 Å [KCl₆ octahedron]", "Gd": "6 Cl at 2.64 Å [GdCl₆ octahedron]", "Cl": "1 Gd at 2.64 Å, 1 K at 2.92 Å and 4 Cs at 3.94 Å"}, "lowest_mixture_of_other_formulas": [{"formula": "Cs3GdCl6", "space_group": "C2/c", "share_of_atoms": 0.667, "formation_energy_eV_per_atom": -2.546, "structure_is_by_analogy": true}, {"formula": "K2GdCl5", "space_group": "Pnma", "share_of_atoms": 0.267, "formation_energy_eV_per_atom": -2.558, "structure_is_from": "the Materials Project"}, {"formula": "KCl", "space_group": "Fm-3m", "share_of_atoms": 0.067, "formation_energy_eV_per_atom": -2.288, "structure_is_from": "the Materials Project"}], "energy_above_that_mixture_meV_per_atom": 17}, "structure": {"cell": {"a": 11.133}, "sites": [["Cs", "8c", 0.25, 0.25, 0.25], ["K", "4a", 0, 0, 0], ["Gd", "4b", 0.5, 0.5, 0.5], ["Cl", "24e", 0.2626, 0, 0]], "relaxed_in": "r²SCAN+rVV10", "before_relaxation": {"source": "a calculated one from the Alexandria database", "space_group": "Fm-3m", "cell": {"a": 11.398}, "sites": [["Cs", "8c", 0.25, 0.25, 0.25], ["K", "4a", 0, 0, 0], ["Gd", "4b", 0.5, 0.5, 0.5], ["Cl", "24e", 0.2656, 0, 0]]}}, "notes_on_the_results": {"notes": ["Another structure of this formula, one from our own calculations in space group P2_1/c, lies 12 meV per atom below the crystal. That structure has a formation energy of −2.527 eV per atom and 34.2 Å³ per atom, and is listed with 20 atoms in its primitive cell. On its own mesh of k-points, that structure's gap is 4.6 eV in r²SCAN+rVV10 (a full calculation may find another magnetic order, and a gap that differs by about 1 eV).", "The relaxed crystal is itself among the listed phases, one built by analogy with a form of Cs₂KSmCl₆.", "The magnetic order is undecided, since the lowest states are too close to rank with confidence. The spins lie 7.9 Å or more apart and hardly couple, so they would be paramagnetic at all but the lowest temperatures.", "The band gap is direct, at Γ. Both edges of the gap belong to the minority spin."], "on_the_method": {"known_error": "On compounds with a large volume per atom in our tests, it missed measured formation enthalpies by 0.06 eV per atom and volumes by 1.7% on average. Its competing phases and elements may have used any of our builds. Put on one zero, their energies agreed within 0.13 meV per atom in nine of ten, but about one magnetic run in fifty ended in another state."}}, "run_times": {"relaxation_and_ground_state": ["The learned potential PET-OMat, first guess at the structure, which DFT may not use (10 atoms): 8 s on 4 vCPUs (Intel Xeon).", "r²SCAN+rVV10 single point, 7 runs (spin-polarised): from 6 s (10 atoms, 3×3×3 k-mesh, light settings) to 20 s (20 atoms, 16 k-points, light settings) on 4 vCPUs, summing to 84 s.", "r²SCAN+rVV10 single point (20 atoms, 64 k-points, spin-polarised): 8 s on 16 vCPUs (AMD EPYC).", "r²SCAN+rVV10 relaxation (10 atoms, 3×3×3 k-mesh, spin-polarised, 5 steps): 17 s on 4 vCPUs (Intel Xeon).", "r²SCAN+rVV10 single point with band energies (10 atoms, 128 k-points, bands at 20 k-points, spin-polarised): 11 s on 16 vCPUs (Intel Xeon).", "r²SCAN+rVV10 single point with band energies (10 atoms, 128 k-points, bands at 2 k-points, spin-polarised): 15 s on 4 vCPUs (Intel Xeon).", "Together these used 13 vCPU-minutes."]}}